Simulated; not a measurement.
{"formula": "Y5FeAg2", "space_group": "Pbam", "property": "magnetocrystalline anisotropy and orbital moments", "method": {"name": "r²SCAN with spin–orbit coupling, in the projected form, by second variation, summed by tetrahedra, without the spins' canting", "program": "dft", "known_error": "On 20 ferromagnetic metals in our tests, given their measured structures and orders, it had the measured easy direction for 16 and the anisotropy constant within a factor of two for 10, but another order can reverse its sign. r²SCAN has no unique form for spins that can tilt. On 60 random magnets with small cells, in the DFT code but with smearing, older PAW data and coarser k-meshes, the spin–orbit part in its multicollinear form, which we trust less, differed from the projected form's by a median of 21%, and had the other sign for 6."}, "notes": ["The anisotropy is for 0 K, and includes the dipolar energy. We haven't tested the orbital moments against measurements.", "An element's sites are numbered as they come in the structure.", "The remaining notes are on the crystal's structure and ground state.", "r²SCAN puts the magnetic metals Cr, Fe and Co too low in energy beside many of their compounds, so one that has been made can seem unstable, most of all where that element is among its competing phases.", "r²SCAN can give a metal moments that are too large, or that the real one lacks, and can choose the wrong order."], "values": {"anisotropy_constant_MJ_per_m3": 0.053, "anisotropy_energy_meV_per_magnetic_atom": 0.068, "easy_axis": "c", "hard_axis": "b", "direction_is_clear_of_the_k_point_error": true, "orbital_moments_μB": {"spins along c": {"Y1": -0.006, "Y2": -0.008, "Y3": -0.006, "Fe": 0.042}, "spins along a": {"Y1": 0.0, "Y2": -0.005, "Y3": -0.006, "Fe": 0.038}}}, "structure": {"cell": {"a": 6.899, "b": 11.814, "c": 5.009}, "sites": [["Y", "2a", 0, 0, 0], ["Y", "4g", 0.1397, 0.2944, 0], ["Y", "4h", 0.1766, 0.5927, 0.5], ["Fe", "2c", 0, 0.5, 0], ["Ag", "4h", 0.1001, 0.8522, 0.5]], "relaxed_in": "r²SCAN", "starting_structure": "a guess, made by putting other elements into a known structure and scaling its cell"}, "ground_state": {"method": "r²SCAN", "program": "dft", "energy_above_hull_meV_per_atom": 101, "magnetic_order": "antiferromagnetic"}, "notes_on_the_results": {"notes": ["In the calculated order, spins are parallel out to 5.01 Å, and opposed in all of the Fe–Fe pairs at 6.84 Å and in none at 6.90 Å. The real crystal's pattern can be another.", "Spin–orbit coupling is added to the collinear state by second variation. In r²SCAN the spin moments within atomic spheres are Y2 ±0.11, Y3 ±0.15, Fe ±2.27 μB.", "The easiest direction is c. Spins along a cost 0.068 meV per magnetic atom more, and along b, the hardest, 0.094. The barrier between the first two is K = 0.053 MJ/m³, to within about 0.008 from the k-points and how they are summed.", "In meV per magnetic atom, the energy along a less that along c is made of +0.088 from spin–orbit coupling in second variation with smearing, −0.015 from removing the smearing and −0.005 from the dipolar fields between the atoms (without a sample's shape). Half the change in each element's spin–orbit energy is Y +0.036, Fe +0.045, Ag +0.007. That splits what two elements cause together equally between them, and would add up to the first part if second order were exact.", "Orbital moments are means over a site's atoms, projected on orthogonalised (Löwdin) atomic orbitals, in second variation, and positive where parallel to the atom's spin.", "The dipolar part is summed over the spin density of the run without spin–orbit coupling. It leaves out each atom's field on itself, taking an atom to be all the points that lie nearest to it. With touching spheres as the atoms, it would be −0.008 meV per magnetic atom, in place of −0.005.", "In its projected form, r²SCAN sees the spin density only along the direction that is being tested, so a tilt of the spins away from that direction has no exchange field. Symmetry lets the spins cant when they lie along some of these directions. The projected form leaves out the energy of that canting, which can exceed the whole anisotropy, and reverse its sign.", "The finest k-mesh has 864 points. The directions' energies are summed on it by tetrahedra, which have no smearing but converge more slowly with the k-mesh. The density, the spin and orbital moments and the elements' shares have a Gaussian smearing of 0.1 eV. The PAW data and the cutoff, of 561 eV, are the defaults of the DFT code."]}, "run_times": {"this_property": ["r²SCAN single point (16 atoms, 108 k-points, spin-polarised): 69 s on 8 vCPUs (Intel Xeon).", "NumPy and SciPy, dipolar sum over the spin density: 10 s on 8 vCPUs (Intel Xeon).", "r²SCAN single point with force-theorem magnetic anisotropy, continued from the converged state (16 atoms, 108 k-points, 864-point k-mesh for the non-self-consistent bands, spin-polarised): 9.2 min on 8 vCPUs (Intel Xeon).", "Together these used 84 vCPU-minutes."]}}